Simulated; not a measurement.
{"formula": "Na2ZnS2", "space_group": "Ibam", "property": "surface energy and band edges", "of": {"face": "(1 1 0)", "termination": "Na, with S at 1.03 Å beneath it as cut"}, "method": {"name": "r²SCAN on a slab, with HSE06 for the band edges that are marked so", "program": "dft", "known_error": "In our tests on ten faces, ionisation energies were on average 0.4 eV off in HSE06 and 0.8 in r²SCAN, and up to 1.1 and 1.7 too low (MgO), and seven faces' affinities 0.3 and 0.4 eV off on average, and up to 0.9 and 1.2; the surface energy is untested."}, "notes": ["The band edges are the crystal's own, and leave out the face's states in the gap.", "The cut isn't flat, but goes round some atoms.", "The cut breaks 21.2 Na–S (2.82 to 3.07 Å) bonds per nm², for the two new faces together.", "The slab is bare and stoichiometric. A learned potential (PET-OMat) chose its cut and starting positions, from which r²SCAN relaxed it, with its middle held. A reconstruction may have been missed.", "The remaining notes are on the crystal's structure and ground state.", "The gap in r²SCAN is typically 20 to 30% too narrow, by our tests."], "caution": "Some of these results are doubtful; see the notes after them.", "values": {"surface_energy_J_per_m2": 0.51, "ionisation_energy_eV": 4.09, "electron_affinity_eV": 0.99, "ionisation_energy_hse06_eV": 4.54, "electron_affinity_hse06_eV": 0.97, "gap_at_face_eV": 2.79, "empty_surface_states_below_conduction_bottom_eV": 0.31, "tensile_surface_stress_averaged_over_directions_N_per_m": -0.4, "outer_atoms_move_out_from_slab_middle_A": {"Na": -0.51}}, "structure": {"cell": {"a": 6.377, "b": 11.155, "c": 5.863}, "sites": [["Na", "8j", 0.1532, 0.3578, 0], ["Zn", "4a", 0, 0, 0.25], ["S", "8j", 0.2136, 0.1116, 0]], "relaxed_in": "r²SCAN", "starting_structure": "a calculated one from the Materials Project", "slab": {"atoms": 40, "thickness_A": 22.1, "surface_cell": {"a": 5.86, "b": 7.06, "gamma": 65.5}}}, "ground_state": {"method": "r²SCAN", "program": "dft", "energy_above_hull_meV_per_atom": 10, "magnetic_order": "none"}, "notes_on_the_results": {"notes": ["The lowest of the face's empty states lies only 1.30 eV under the vacuum level, and so may reach well outside the face.", "Another cut of this face gives 0.48 J/m²."]}, "run_times": {"this_property": ["The learned potential PET-OMat, first guess at the structure, which DFT may not use (10 atoms): 9 s on 4 vCPUs (AMD EPYC).", "The learned potential PET-OMat, screening and relaxations of candidate slabs, 3 runs (at most 128 atoms): from 44 s (1 face) to 4.9 min (14 faces) on 16 vCPUs (Intel Xeon), summing to 6.5 min.", "r²SCAN relaxation in a fixed cell, 8 runs (9 k-points, cell with vacuum): from 8 s (40 atoms, 2 steps) to 33 s (50 atoms, 6 steps) on 16 vCPUs (AMD EPYC), summing to 2.2 min.", "r²SCAN single point, 8 runs: from 7 s (10 atoms, 80 k-points) to 27 s (30 atoms, 16 k-points, cell with vacuum) on 4 vCPUs (AMD EPYC), summing to 1.7 min.", "r²SCAN single point, 7 runs (cell with vacuum): from 9 s (30 atoms, 9 k-points) to 21 s (40 atoms, 16 k-points) on 16 vCPUs (AMD EPYC), summing to 1.7 min.", "r²SCAN single point with band energies, 4 runs (cell with vacuum): from 28 s (40 atoms, 16 k-points, bands at 22 k-points) to 40 s (40 atoms, 16 k-points, bands at 26 k-points) on 16 vCPUs (AMD EPYC), summing to 2.4 min.", "r²SCAN single point with band energies (10 atoms, 32 k-points, bands at 1 k-point): 5 s on 4 vCPUs (AMD EPYC).", "HSE06 single point, 5 runs: from 7 s (10 atoms, 32 k-points) to 40 s (30 atoms, 9 k-points, cell with vacuum) on 16 vCPUs (AMD EPYC), summing to 2.5 min.", "Together these used 4.2 vCPU-hours.", "These runs were for 4 cuts of its faces together."]}}